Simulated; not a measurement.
{"formula": "LaScP", "space_group": "I4/mmm", "property": "magnetic moments under pressure", "method": {"name": "r²SCAN, from cells of slightly less and more volume with the shape and atoms relaxed, at 0 K", "program": "dft", "known_error": "In our tests of r²SCAN on three strongly magnetic metals, the net moment's fall with pressure was within 12% of the measured one in two of them, but three times too small in YFe₂, and in 29 crystals whose d ln m/d ln V was 1 or more, another meta-GGA found no magnetic order in half, and typically differed by a factor of two in the rest."}, "caution": "The crystal's structure or ground state is in some doubt; see the notes after the results.", "values": {"log_moment_slope_with_log_volume": 1.41, "hydrostatic_bulk_modulus_GPa": 70.4}, "structure": {"cell": {"a": 4.212, "c": 16.071}, "sites": [["La", "4e", 0, 0, 0.1765], ["Sc", "4c", 0, 0.5, 0], ["P", "4e", 0, 0, 0.3845]], "relaxed_in": "r²SCAN", "starting_structure": "a guess, made by putting other elements into another crystal's structure, and relaxing or resizing it with learned potentials"}, "ground_state": {"method": "r²SCAN", "program": "dft", "energy_above_hull_meV_per_atom": 39, "magnetic_order": "antiferromagnetic", "kind_of_order_is_decided_in_this_method": false}, "notes_on_the_results": {"notes": ["With 2% less and more volume (steps of 0.02 in ln V), and the shape and atoms relaxed, in the same magnetic order, the pressure changes by +1.48 and −1.34 GPa, which is a bulk modulus of 70.4 GPa. Each 1% of volume changes a by 0.27% and c by 0.47%.", "The integral of the spin density's size, which is 0.37 μB per atom, changes by −3.00% when squeezed and by +2.65% when stretched, so d ln m/d ln V is 1.41.", "The remaining notes are on the crystal's structure and ground state.", "The magnetic order is undecided, since the lowest states are too close to rank with confidence. DFT often gives a metal weak moments that the real one lacks, so this one's may not be real.", "In its magnetic order, a distortion strains the crystal by up to 0.4% and shifts atoms by up to 0.02 Å, which is averaged out in the structure that is given."]}, "run_times": {"this_property": ["r²SCAN relaxation in a fixed cell, 6 runs (24 atoms, 162 k-points, spin-polarised): from 55 s (1 step) to 2.8 min (5 steps) on 16 vCPUs (AMD EPYC), summing to 10 min."]}}